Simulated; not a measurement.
{"formula": "Y6Bi3Sb2Se", "space_group": "C2/m", "property": "electric field gradients and quadrupole couplings", "method": {"name": "r²SCAN+rVV10", "program": "dft", "known_error": "In our tests on 74 crystals, 83 quadrupole couplings of various elements lay typically 10% from the measured ones, and within 25% four times in five, though small ones can be far off."}, "notes": ["The gradients are for atoms at rest. Vzz is the tensor's principal value of largest size. A coupling is the size of eQVzz/h, for the isotope's tabulated quadrupole moment Q (Stone, IAEA, INDC(NDS)-0833, 2021, and for Bi arXiv:2503.19488). A site's number counts its element's sites in the structure's order. The gradients are calculated with harder PAW data than usual, which can change the gradients at elements other than Bi by about a tenth.", "Spin–orbit coupling is left out, which can move the gradients at and beside Bi and Sb. In our tests it moved some heavy elements' by next to nothing, and Bi's in Bi₂Se₃ by over half."], "caution": "Some of these results are doubtful; see the notes after them.", "values": {"sites": {"Y1": {"Vzz_1e21_V_per_m2": 3.84, "asymmetry": 0.02}, "Y2": {"Vzz_1e21_V_per_m2": 0.15, "asymmetry": 0.76}, "Y3": {"Vzz_1e21_V_per_m2": -4.24, "asymmetry": 0.09}, "Bi1": {"Vzz_1e21_V_per_m2": 3.86, "asymmetry": 0.6, "Vzz_axis": "at 85° to its shortest bond (to Y)", "isotope": "209Bi", "quadrupole_coupling_size_MHz": 39.4, "highest_NQR_line_MHz": 6.38}, "Bi2": {"Vzz_1e21_V_per_m2": 3.92, "asymmetry": 0.22, "Vzz_axis": "at 33° to its shortest bond (to Y)", "isotope": "209Bi", "quadrupole_coupling_size_MHz": 40.0, "highest_NQR_line_MHz": 6.65}, "Sb": {"Vzz_1e21_V_per_m2": 1.66, "asymmetry": 0.69, "isotope": "121Sb", "quadrupole_coupling_size_MHz": 21.8, "highest_NQR_line_MHz": 6.07}, "Se": {"Vzz_1e21_V_per_m2": 2.67, "asymmetry": 0.44}}}, "structure": {"cell": {"a": 19.02, "b": 4.363, "c": 8.733, "beta": 103.4}, "sites": [["Y", "4i", 0.1625, 0, 0.5845], ["Y", "4i", 0.1677, 0, 0.0804], ["Y", "4i", 0.4996, 0, 0.2567], ["Bi", "2a", 0, 0, 0], ["Bi", "4i", 0.3328, 0, 0.6651], ["Sb", "4i", 0.3346, 0, 0.1688], ["Se", "2c", 0, 0, 0.5]], "relaxed_in": "r²SCAN+rVV10", "starting_structure": "a calculated one from the Alexandria database"}, "ground_state": {"method": "r²SCAN+rVV10", "program": "dft", "energy_above_hull_meV_per_atom": 9, "magnetic_order": "none"}, "notes_on_the_results": {"notes": ["At Bi1, a coarser mesh of k-points changes the gradient by 7%.", "At Bi2, a coarser mesh of k-points changes the gradient by 6%.", "By Löwdin's projections, Bi1's p orbital along the axis of Vzz holds 1.33 electrons, and the two across it 1.32 each on average; Bi2's p orbital along the axis of Vzz holds 1.33 electrons, and the two across it 1.32 each on average. These counts move charge from anions to cations, so they compare only between sites with like neighbours, and to about 0.03 electron. In our tests an imbalance of under 0.2 electron followed the gradient poorly.", "At Y1, Y2, Y3, Sb and Se, a coarser mesh of k-points may change the gradient by up to a quarter, or by 0.04 × 10²¹ V/m² where it is small."]}, "run_times": {"this_property": ["r²SCAN+rVV10 single point with electric field gradients, 2 runs (12 atoms, 800 eV cutoff): 51 s (288 k-points) and 85 s (600 k-points) on 16 vCPUs (AMD EPYC).", "r²SCAN+rVV10 single point (12 atoms, 288 k-points): 25 s on 16 vCPUs (AMD EPYC).", "Together these used 43 vCPU-minutes."]}}